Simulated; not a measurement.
{"formula": "RbBiZnF6", "space_group": "P-31c", "property": "band gap", "method": {"name": "HSE06, without phonons or spin–orbit coupling, but for the values that name the coupling", "program": "dft", "known_error": "In our tests on 56 compounds of Tl, Pb or Bi, HSE06 without spin–orbit coupling missed the measured gap by 0.5 eV on average, and was usually too wide."}, "notes": ["HSE06's band edges were sought on its k-mesh, at points where the ground state's bands lie at or near their edges, and where its own levels pointed to a narrower gap. So a place that symmetry doesn't fix is usually taken from those bands, and is only rough.", "The change that spin–orbit coupling makes to the gap is from HSE06 made self-consistent with it.", "In our tests on 16 gaps under 4 eV, HSE06 with the coupling was 0.2 eV narrower than measured on average, and it can be 1 eV narrower in an ionic crystal.", "Coordinates of k are in the reciprocal axes of the conventional cell."], "values": {"band_gap_eV": 5.92, "gap_type": "indirect", "valence_top_at": "near k = (0.33, 0.33, 0.02)", "conduction_bottom_at": "Γ", "least_direct_gap_eV": 6.2, "least_direct_gap_at": "Γ", "band_gap_with_spin_orbit_eV": 5.32, "least_direct_gap_with_spin_orbit_eV": 5.49}, "structure": {"cell": {"a": 5.834, "c": 11.673}, "sites": [["Rb", "2b", 0, 0, 0], ["Bi", "2c", "1/3", "2/3", 0.25], ["Zn", "2d", "2/3", "1/3", 0.25], ["F", "12i", 0.029, 0.3936, 0.6519]], "relaxed_in": "r²SCAN", "starting_structure": "a calculated one from the Alexandria database"}, "ground_state": {"method": "r²SCAN", "program": "dft", "energy_above_hull_meV_per_atom": 82, "band_gap_eV": 4.98, "band_gap_with_spin_orbit_eV": 4.39, "magnetic_order": "none"}, "run_times": {"this_property": ["HSE06 single point with band energies, 2 runs (18 atoms): 22 s (12 k-points, bands at 2 k-points) and 31 s (32 k-points, bands at 1 k-point) on 16 vCPUs (Intel Xeon).", "HSE06+SOC single point with band energies (18 atoms, 12 k-points, bands at 2 k-points): 2.3 min on 32 vCPUs (Intel Xeon).", "Together these used 88 vCPU-minutes."]}}